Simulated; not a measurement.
{"formula": "CsInO2", "space_group": "Pna2_1", "property": "band gap", "method": {"name": "HSE06, without phonons or spin–orbit coupling, but for the values that name the coupling", "program": "dft", "known_error": "In our tests on 31 oxides and halides of Zn, Cd, Ga, In, Ge, Sn or Sb, HSE06's gap was nearly always narrower than the measured one, by 0.55 eV on average."}, "notes": ["The remaining notes are on the crystal's structure and ground state.", "Another structure of this formula, one from OQMD in space group I-42d, lies 7 meV per atom below the crystal."], "values": {"band_gap_eV": 3.45, "gap_type": "direct", "valence_top_at": "Γ", "conduction_bottom_at": "Γ", "least_direct_gap_eV": 3.45, "band_gap_with_spin_orbit_eV": 3.44}, "structure": {"cell": {"a": 6.175, "b": 9.049, "c": 6.13}, "sites": [["Cs", "4a", 0.0155, 0.1237, 0], ["In", "4a", 0.0323, 0.6247, 0.014], ["O", "4a", 0.0144, 0.5663, 0.3393], ["O", "4a", 0.1544, 0.1927, 0.454]], "relaxed_in": "r²SCAN", "starting_structure": "a calculated one from the Alexandria database"}, "ground_state": {"method": "r²SCAN", "program": "dft", "energy_above_hull_meV_per_atom": 9, "band_gap_eV": 2.54, "magnetic_order": "none"}, "notes_on_the_results": {"notes": ["The gap with spin–orbit coupling is HSE06's, less the 0.01 eV that the coupling takes from the gap in r²SCAN on this structure."]}, "run_times": {"this_property": ["HSE06 single point with band energies (16 atoms, 36 k-points, bands at 7 k-points): 55 s on 16 vCPUs (Intel Xeon).", "r²SCAN+SOC single point with band energies (16 atoms, 36 k-points, with a search for the band edges over many further k-points): 1.8 min on 16 vCPUs (Intel Xeon).", "Together these used 43 vCPU-minutes.", "Of these, the runs added for a study of the band edges with spin–orbit coupling (methods run: r²SCAN+SOC) used 28 vCPU-minutes.", "A calculation may also rest on runs that weren't added for it."]}}